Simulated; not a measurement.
{"formula": "V6Au2CN", "space_group": "P4/mmm", "property": "magnetic moments under pressure", "method": {"name": "r²SCAN, from cells of slightly less and more volume with the shape and atoms relaxed, at 0 K", "program": "dft", "known_error": "In our tests of r²SCAN on three strongly magnetic metals, the net moment's fall with pressure was within 12% of the measured one in two of them, but three times too small in YFe₂, and in 29 crystals whose d ln m/d ln V was 1 or more, another meta-GGA found no magnetic order in half, and typically differed by a factor of two in the rest."}, "notes": ["The values leave out spin–orbit coupling.", "The remaining notes are on the crystal's structure and ground state.", "r²SCAN can give a metal moments that are too large, or that the real one lacks, and can choose the wrong order."], "caution": "The crystal's structure or ground state is in some doubt; see the notes after the results.", "structure": {"cell": {"a": 4.004, "c": 7.997}, "sites": [["V", "2e", 0, 0.5, 0.5], ["V", "2f", 0, 0.5, 0], ["V", "2g", 0, 0, 0.251], ["Au", "2h", 0.5, 0.5, 0.2501], ["C", "1a", 0, 0, 0], ["N", "1b", 0, 0, 0.5]], "relaxed_in": "r²SCAN", "starting_structure": "a calculated one, made by putting other elements into a structure from the Materials Project or the Crystallography Open Database and relaxing it with the learned potential PET-OMat"}, "values": {"log_moment_slope_with_log_volume": 2.37, "hydrostatic_bulk_modulus_GPa": 192}, "ground_state": {"method": "r²SCAN", "program": "dft", "energy_above_hull_meV_per_atom": 1, "magnetic_order": "antiferromagnetic"}, "notes_on_the_results": {"notes": ["With 2% less and more volume (steps of 0.02 in ln V), and the shape and atoms relaxed, in the same magnetic order, the pressure changes by +4.03 and −3.66 GPa, which is a bulk modulus of 192 GPa. Each 1% of volume changes a by 0.33% and c by 0.34%.", "The integral of the spin density's size, which is 0.84 μB per atom, changes by −4.73% when squeezed and by +4.73% when stretched, so d ln m/d ln V is 2.37.", "The remaining notes are on the crystal's structure and ground state.", "In its magnetic order, a distortion strains the crystal by up to 0.6% and shifts atoms by up to 0.02 Å, which is averaged out in the structure that is given."]}, "run_times": {"this_property": ["r²SCAN relaxation in a fixed cell, 7 runs (20 atoms, 350 k-points, spin-polarised): from 57 s (2 steps) to 87 s (3 steps) on 16 vCPUs, summing to 8.0 min."]}}